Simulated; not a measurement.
{"formula": "LiAgMgCl4", "space_group": "Imma", "property": "spin–orbit splittings at the band edges", "method": {"name": "r²SCAN with spin–orbit coupling", "program": "dft", "known_error": "In our tests on 11 semiconductors with no atom heavier than tellurium, r²SCAN's split-off energies were typically 5% under the measured ones (in Carrier and Wei, arXiv:cond-mat/0403409), while its gaps are usually too narrow, and its spin splittings have had only one test against measurement (Sakano et al., arXiv:1205.3005)."}, "notes": ["The bands, and so the gap, were made self-consistent with spin–orbit coupling, with no atom moved.", "The crystal has an inversion, which with time reversal keeps every level twofold, so no band's spins are split.", "The remaining notes are on the crystal's structure and ground state.", "r²SCAN puts Cu's and Ag's filled d levels too high, so such a compound's gap is typically 1 to 2 eV too narrow, and can close."], "structure": {"cell": {"a": 7.432, "b": 7.604, "c": 10.914}, "sites": [["Li", "4c", 0.25, 0.25, 0.25], ["Ag", "4e", 0, 0.25, 0.6459], ["Mg", "4a", 0, 0, 0], ["Cl", "8h", 0, 0.0265, 0.2261], ["Cl", "8i", 0.2281, 0.25, 0.0041]], "relaxed_in": "r²SCAN", "starting_structure": "a calculated one from the Alexandria database"}, "values": {"r²SCAN_gap_without_the_coupling_eV": 3.86, "r²SCAN_gap_with_the_coupling_eV": 3.8, "valence_top_at": "Γ", "conduction_bottom_at": "Γ", "valence_spin_splitting_meV": 0, "valence_spin_splitting_coefficient_α_eV_Å": 0, "conduction_spin_splitting_meV": 0, "conduction_spin_splitting_coefficient_α_eV_Å": 0}, "ground_state": {"method": "r²SCAN", "program": "dft", "energy_above_hull_meV_per_atom": 14, "magnetic_order": "none"}, "notes_on_the_results": {"notes": ["Without the coupling, neither edge is a threefold level that lies clear of the other bands, so no split-off energy is given."]}, "run_times": {"this_property": ["r²SCAN+SOC single point with band energies (14 atoms, 3×3×3 k-mesh, with a search for the band edges over many further k-points): 19 s on 16 vCPUs (Intel Xeon)."]}}